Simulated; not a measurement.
{"material": "amorphous SiO₂/largely crystalline HfO₂ with an oxide layer of 75% Th and 25% Ba", "family": "dipole layers between amorphous silica and largely crystalline hafnia", "design": {"dopant": "Th", "codopant": "Ba", "share": 25}, "added_cations_1e14_per_cm2": {"Ba": 1.81, "Th": 5.44}, "method": "Learned potentials made this structure. NEP89 quenched the two films, and PET-MAD relaxed them, and then, with every mass set to 25 u, melted the middle of the stack at 5000 K, held it at 3200 K for 4.5 ps, cooled it to 1400 K in 9 ps and then to 100 K, and relaxed it. r²SCAN at 500 eV (PAW, Γ point, dipole correction) then relaxed it for up to 12 steps, towards 0.12 eV/Å. Atoms tagged 0 stayed where the potentials put them, and those tagged 2 moved as one body. The undoped stacks' and crystalline oxides' values were calculated beforehand in the DFT code, with the same PAW files. A threshold shift is the vacuum step of a blank, which is the same stack with a layer of HfO₂, less this stack's.", "check_against_measurements": "This method missed its check: for six elements, differences between mean shifts were 0.32 V off, where 0.25 was allowed and predicting no change gives 0.44. That supports a large change's direction, and not its size. The other quantities are unchecked. No measured shift was compared for Ba. No measured shift was compared for Th.", "limits": "There is no silicon channel, gate metal or fixed charge, and the layer was put at the interface by hand. The potentials have no explicit long-range electrostatics. PET-MAD's energies favour large dipoles more than r²SCAN's do, so it probably exaggerates differences between layers. The slab's free faces can set its gap. The melt's height is fixed by an assumed volume for each oxide, which the added thickness mostly repeats.", "note": "This is one small glass. Its step scatters from glass to glass by 0.6 to 1.2 V, depending on the layer, so only the mean of many is a prediction. A state's shares are as the DFT code divides it among the atoms, and another division would give other shares.", "zero_of_the_shifts": "The blank only adds HfO₂ to HfO₂, which should shift nothing, yet its vacuum step lies 0.26 ± 0.05 V from that of the stack with no layer, for an unknown cause. So the zero of these shifts is unsure by about that much, and those from the blank were mostly more negative than the measured ones.", "threshold_shift_of_all_cells_V": {"mean": -0.793, "standard_error": 0.072, "cells": 128, "mean_from_the_stack_with_no_layer": -0.529}, "r2SCAN": {"vacuum_step_hafnia_less_silica_eV": -0.956, "slab_gap_eV": 3.744, "highest_filled_state_shares": {"Si": 0.0, "O": 0.94, "Hf": 0.06, "Th": 0.0, "Ba": 0.0}, "lowest_empty_state_shares": {"Si": 0.0, "O": 0.47, "Hf": 0.52, "Th": 0.0, "Ba": 0.0}, "threshold_shift_V": -0.204, "largest_force_left_eV_per_angstrom": 0.098, "dopants": {"Ba": {"effective_coordination_number": 4.6, "oxygen_bond_angstrom": 2.668, "share_of_its_oxygens_on_Si": 0.5, "share_of_its_oxygens_on_Hf": 0.5}, "Th": {"effective_coordination_number": 5.92, "oxygen_bond_angstrom": 2.371, "share_of_its_oxygens_on_Si": 0.5, "share_of_its_oxygens_on_Hf": 0.5}}, "Si_O_Si_bridges": 40, "oxygens_on_one_Si": 16, "O_O_bonds": 0}, "structure_from_the_learned_potentials": {"cell_angstrom": [10.5, 10.5, 30.0], "elements": "Si Si O O Si O Si O Si Si O O O O O O Si O O Si O O Si O O O O O Si O O O O Si O O Si Si O O Si O Si Si O O Si Si O O O O O O Si O O O O O O O Si O O Si O Si Si O O Si O O O O O O Hf O Hf O O O Hf O O O O O O O Hf O O Hf O O O Hf O Hf Hf Hf Hf O Hf O Hf Hf O Hf O O O O O Hf O O Hf Hf O O Hf Hf O O O O O O O O O Hf Hf O O O Hf O Hf Hf Th Th O O O Th O O O Ba Ba Th O Th Th O O O O O O O", "tags": "0101000011100001110111100100111111100110000111000101011000111001111011102221111221112111112212221111212212212112212121122121211112111222112111121111111111111111111111", "positions_angstrom": [[4.026, 0.804, 6.092], [9.174, 4.078, 10.672], [7.85, 9.579, 5.246], [10.442, 4.35, 9.666], [6.425, 9.243, 6.004], [7.815, 1.216, 8.46], [9.622, 6.257, 5.921], [5.628, 2.714, 8.739], [4.426, 8.31, 10.284], [2.788, 2.46, 10.818], [5.757, 2.804, 12.826], [0.784, 2.546, 5.401], [5.471, 4.987, 5.452], [0.204, 5.222, 5.221], [9.85, 6.064, 7.54], [5.002, 7.624, 8.914], [7.012, 2.224, 9.414], [1.826, 9.525, 8.924], [6.724, 6.075, 7.513], [6.158, 6.486, 8.974], [3.86, 1.403, 11.5], [3.515, 3.699, 10.116], [5.264, 0.55, 11.297], [9.876, 7.841, 5.574], [8.093, 5.905, 5.412], [3.683, 8.868, 18.076], [2.8, 4.302, 5.34], [1.184, 4.244, 7.414], [7.898, 6.703, 11.474], [6.555, 1.388, 10.727], [1.478, 6.533, 8.825], [2.061, 1.629, 9.614], [3.341, 9.342, 13.105], [4.675, 3.999, 9.03], [5.533, 5.175, 9.679], [3.598, 0.368, 7.626], [8.024, 10.09, 8.37], [1.55, 8.032, 9.542], [7.348, 6.925, 9.972], [4.524, 2.376, 5.936], [1.084, 0.961, 5.704], [5.212, 10.276, 5.62], [9.383, 9.387, 5.816], [9.538, 9.075, 10.96], [9.331, 3.144, 11.988], [4.781, 9.913, 10.242], [1.238, 4.073, 5.802], [2.177, 0.593, 8.414], [4.113, 4.438, 7.593], [5.217, 7.726, 11.53], [6.049, 7.687, 5.605], [2.862, 7.928, 10.5], [2.629, 0.649, 5.224], [8.435, 9.62, 9.865], [9.975, 0.408, 14.954], [6.734, 9.429, 7.606], [9.28, 9.691, 7.421], [1.032, 0.646, 7.292], [7.945, 3.489, 9.791], [1.79, 2.732, 12.044], [6.848, 7.038, 15.094], [10.432, 10.447, 5.123], [4.257, 4.004, 6.036], [9.44, 9.651, 19.615], [9.011, 5.551, 11.326], [2.688, 5.897, 14.774], [10.374, 10.158, 11.776], [0.467, 5.274, 8.434], [7.234, 5.677, 14.24], [0.092, 8.064, 10.247], [2.793, 5.79, 16.432], [6.55, 6.152, 5.919], [5.499, 9.865, 24.065], [7.965, 8.446, 22.723], [2.95, 9.989, 24.178], [8.372, 2.807, 15.439], [6.025, 1.829, 17.952], [0.114, 1.206, 22.119], [4.45, 2.991, 14.281], [10.473, 10.016, 24.221], [9.801, 1.442, 23.868], [1.412, 6.49, 20.415], [1.591, 10.388, 20.426], [10.443, 1.627, 13.931], [9.568, 4.78, 23.736], [8.741, 7.005, 18.293], [2.891, 4.572, 18.958], [7.353, 6.766, 20.617], [6.705, 9.893, 20.435], [0.346, 4.775, 22.151], [3.061, 6.646, 24.106], [7.989, 4.594, 22.552], [2.708, 1.456, 19.821], [0.565, 3.105, 24.015], [8.434, 6.472, 24.196], [6.721, 10.05, 22.495], [8.505, 10.407, 14.456], [5.95, 1.766, 15.259], [1.439, 2.899, 20.549], [6.599, 3.389, 16.567], [5.529, 1.39, 22.26], [4.91, 8.816, 19.788], [4.204, 8.328, 23.617], [1.894, 3.101, 22.489], [5.974, 1.867, 19.99], [2.717, 8.355, 22.202], [1.606, 10.052, 22.572], [3.939, 6.894, 14.564], [4.256, 1.142, 23.869], [9.66, 1.005, 20.264], [3.309, 1.378, 14.624], [9.626, 8.121, 23.773], [0.374, 6.532, 24.077], [6.244, 5.332, 17.428], [2.795, 4.894, 22.262], [4.144, 2.794, 20.473], [5.782, 1.832, 24.877], [7.778, 5.263, 19.033], [0.241, 8.346, 22.209], [8.652, 3.052, 24.577], [6.93, 6.42, 22.679], [4.474, 4.874, 20.2], [8.04, 0.962, 23.148], [2.652, 1.814, 17.86], [4.324, 5.029, 23.771], [2.463, 3.866, 17.156], [0.604, 9.749, 14.686], [4.579, 6.769, 19.484], [7.903, 1.799, 20.5], [3.48, 3.106, 23.94], [5.264, 8.461, 21.876], [0.553, 4.332, 17.919], [6.234, 4.016, 19.779], [5.553, 6.858, 24.053], [2.734, 1.237, 22.348], [1.688, 6.556, 22.508], [7.954, 8.346, 19.518], [6.325, 8.478, 18.355], [6.012, 4.385, 24.557], [8.217, 3.697, 17.774], [0.729, 4.703, 19.899], [9.307, 4.678, 20.011], [9.864, 2.775, 17.013], [6.842, 2.899, 23.638], [5.321, 8.448, 13.577], [1.801, 0.248, 12.991], [5.934, 0.027, 12.677], [5.141, 9.227, 15.782], [4.441, 0.362, 19.613], [4.966, 7.128, 16.917], [6.916, 6.21, 12.693], [6.259, 4.485, 14.757], [8.619, 8.091, 11.964], [1.16, 8.394, 18.837], [9.537, 7.693, 15.124], [7.554, 1.774, 13.467], [10.013, 0.817, 16.493], [4.419, 0.606, 16.713], [0.358, 3.947, 13.662], [0.92, 3.377, 15.72], [10.316, 1.904, 18.762], [5.311, 5.232, 22.043], [4.348, 3.374, 16.362], [2.958, 4.425, 14.083], [1.158, 6.169, 14.311], [8.831, 5.345, 14.289]]}, "structure_after_r2SCAN": {"cell_angstrom": [10.5, 10.5, 30.0], "elements": "Si Si O O Si O Si O Si Si O O O O O O Si O O Si O O Si O O O O O Si O O O O Si O O Si Si O O Si O Si Si O O Si Si O O O O O O Si O O O O O O O Si O O Si O Si Si O O Si O O O O O O Hf O Hf O O O Hf O O O O O O O Hf O O Hf O O O Hf O Hf Hf Hf Hf O Hf O Hf Hf O Hf O O O O O Hf O O Hf Hf O O Hf Hf O O O O O O O O O Hf Hf O O O Hf O Hf Hf Th Th O O O Th O O O Ba Ba Th O Th Th O O O O O O O", "tags": "0101000011100001110111100100111111100110000111000101011000111001111011102221111221112111112212221111212212212112212121122121211112111222112111121111111111111111111111", "positions_angstrom": [[4.026, 0.804, 6.092], [9.181, 4.08, 10.674], [7.85, 9.579, 5.246], [10.447, 4.344, 9.662], [6.425, 9.243, 6.004], [7.815, 1.216, 8.46], [9.622, 6.257, 5.921], [5.628, 2.714, 8.739], [4.44, 8.308, 10.29], [2.794, 2.453, 10.821], [5.756, 2.821, 12.849], [0.784, 2.546, 5.401], [5.471, 4.987, 5.452], [0.204, 5.222, 5.221], [9.85, 6.064, 7.54], [5.012, 7.632, 8.912], [7.016, 2.229, 9.412], [1.825, 9.528, 8.927], [6.724, 6.075, 7.513], [6.16, 6.488, 8.975], [3.888, 1.418, 11.488], [3.502, 3.696, 10.103], [5.282, 0.556, 11.294], [9.876, 7.841, 5.574], [8.093, 5.905, 5.412], [3.66, 8.954, 18.113], [2.8, 4.302, 5.34], [1.184, 4.244, 7.414], [7.898, 6.702, 11.469], [6.564, 1.399, 10.728], [1.473, 6.533, 8.826], [2.062, 1.62, 9.622], [3.337, 9.356, 13.054], [4.675, 4.0, 9.031], [5.527, 5.179, 9.681], [3.598, 0.368, 7.626], [8.024, 10.09, 8.37], [1.556, 8.031, 9.545], [7.36, 6.921, 9.963], [4.524, 2.376, 5.936], [1.084, 0.961, 5.704], [5.212, 10.276, 5.62], [9.383, 9.387, 5.816], [9.539, 9.076, 10.968], [9.347, 3.157, 11.995], [4.796, 9.915, 10.248], [1.238, 4.073, 5.802], [2.177, 0.593, 8.414], [4.113, 4.438, 7.593], [5.234, 7.72, 11.532], [6.049, 7.687, 5.605], [2.876, 7.919, 10.483], [2.629, 0.649, 5.224], [8.44, 9.625, 9.868], [9.971, 0.441, 15.022], [6.734, 9.429, 7.606], [9.28, 9.691, 7.421], [1.032, 0.646, 7.292], [7.949, 3.493, 9.794], [1.811, 2.726, 12.06], [6.862, 7.075, 15.072], [10.432, 10.447, 5.123], [4.257, 4.004, 6.036], [9.435, 9.738, 19.687], [9.025, 5.559, 11.318], [2.679, 5.94, 14.784], [10.364, 10.156, 11.8], [0.467, 5.274, 8.434], [7.234, 5.701, 14.238], [0.105, 8.07, 10.264], [2.77, 5.84, 16.442], [6.55, 6.152, 5.919], [5.512, 9.984, 24.097], [7.978, 8.565, 22.754], [2.963, 10.108, 24.21], [8.344, 2.834, 15.498], [6.01, 1.918, 17.979], [0.125, 1.339, 22.159], [4.442, 3.025, 14.291], [10.486, 10.136, 24.253], [9.814, 1.562, 23.9], [1.434, 6.594, 20.439], [1.577, 10.503, 20.47], [10.422, 1.653, 13.981], [9.581, 4.899, 23.767], [8.721, 7.108, 18.279], [2.907, 4.646, 18.97], [7.368, 6.884, 20.636], [6.699, 9.958, 20.465], [0.361, 4.894, 22.183], [3.074, 6.766, 24.138], [8.002, 4.713, 22.583], [2.712, 1.557, 19.856], [0.578, 3.224, 24.046], [8.447, 6.591, 24.228], [6.734, 10.17, 22.527], [8.5, 10.431, 14.533], [5.931, 1.814, 15.282], [1.446, 3.01, 20.58], [6.59, 3.463, 16.601], [5.542, 1.509, 22.291], [4.909, 8.909, 19.827], [4.217, 8.448, 23.648], [1.907, 3.22, 22.521], [5.967, 1.98, 20.01], [2.73, 8.475, 22.234], [1.619, 10.171, 22.604], [3.925, 6.945, 14.585], [4.269, 1.262, 23.901], [9.671, 1.094, 20.315], [3.301, 1.4, 14.649], [9.639, 8.24, 23.805], [0.387, 6.651, 24.109], [6.226, 5.412, 17.446], [2.808, 5.013, 22.293], [4.138, 2.899, 20.522], [5.795, 1.952, 24.909], [7.776, 5.362, 19.051], [0.255, 8.45, 22.244], [8.665, 3.171, 24.609], [6.943, 6.54, 22.71], [4.463, 4.967, 20.25], [8.053, 1.081, 23.179], [2.662, 1.874, 17.89], [4.337, 5.149, 23.802], [2.457, 3.92, 17.182], [0.605, 9.784, 14.759], [4.589, 6.855, 19.514], [7.89, 1.848, 20.536], [3.493, 3.226, 23.971], [5.275, 8.558, 21.918], [0.549, 4.405, 17.95], [6.227, 4.117, 19.816], [5.566, 6.978, 24.084], [2.747, 1.357, 22.379], [1.701, 6.675, 22.54], [7.945, 8.447, 19.515], [6.295, 8.582, 18.368], [6.025, 4.504, 24.588], [8.206, 3.79, 17.812], [0.733, 4.806, 19.922], [9.312, 4.803, 20.03], [9.848, 2.846, 17.05], [6.854, 3.018, 23.669], [5.306, 8.478, 13.582], [1.788, 0.256, 13.032], [5.948, 0.043, 12.68], [5.074, 9.261, 15.776], [4.434, 0.455, 19.666], [4.926, 7.2, 16.959], [6.919, 6.186, 12.678], [6.248, 4.522, 14.771], [8.612, 8.092, 11.962], [1.148, 8.505, 18.873], [9.544, 7.689, 15.201], [7.542, 1.792, 13.526], [10.021, 0.878, 16.554], [4.413, 0.67, 16.716], [0.36, 3.974, 13.68], [0.91, 3.43, 15.753], [10.29, 2.002, 18.809], [5.334, 5.33, 22.078], [4.33, 3.422, 16.372], [2.969, 4.472, 14.095], [1.152, 6.204, 14.31], [8.827, 5.347, 14.306]]}, "run_times": ["melt and quench of 2 cells with the learned potential PET-MAD, 64 runs (166 atoms): 2,287 to 4,981 s each on 4 vCPUs (AMD EPYC, Intel Xeon).", "r²SCAN relaxation, 128 runs (166 atoms): 161 to 1,592 s each on 16 vCPUs (AMD EPYC, Intel Xeon).", "HSE06 single point, 4 runs (166 atoms): 442 to 631 s each on 16 vCPUs (AMD EPYC)."]}